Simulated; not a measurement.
{"formula": "Nb3RuIr2", "space_group": "Cmmm", "property": "Mössbauer parameters", "of": {"nucleus": "193Ir"}, "method": {"name": "r²SCAN", "program": "dft", "known_error": "These runs use's own PAW data, which differ from the ground state's."}, "notes": ["Spin–orbit coupling is left out, which can move the gradients at and beside Ir. In our tests it moved some heavy elements' by next to nothing, and Bi's in Bi₂Se₃ by over half."], "values": {"sites": {"Ir": {"isomer_shift_mm_per_s": 1.31, "quadrupole_splitting_mm_per_s": 1.43, "Vzz_1e21_V_per_m2": 9.24, "asymmetry": 0, "Vzz_axis": "along c"}}}, "structure": {"cell": {"a": 4.103, "b": 12.307, "c": 3.763}, "sites": [["Nb", "2a", 0, 0, 0], ["Nb", "4i", 0, 0.3342, 0], ["Ru", "2c", 0.5, 0, 0.5], ["Ir", "4j", 0, 0.1681, 0.5]], "relaxed_in": "r²SCAN", "starting_structure": "a calculated one from the Alexandria database"}, "ground_state": {"method": "r²SCAN", "program": "dft", "energy_above_hull_meV_per_atom": 66, "magnetic_order": "none"}, "notes_on_the_results": {"notes": ["The parameters are for atoms at rest. Velocities are for the γ ray of 73 keV. The splitting has the sign of eQVzz, for the ground level's tabulated quadrupole moment Q of +751 mb (Stone, IAEA, INDC(NDS)-0833, 2021).", "By Löwdin's projections in the DFT code, Ir's d orbitals hold 7.91 electrons, and dxy + dx²−y² − (dxz + dyz)/2 − dz² is 0.00, with z along the axis of Vzz. These counts move charge from anions to cations, so they compare only between sites with like neighbours, and to about 0.03 electron. A positive imbalance makes Vzz more positive, but uneven p orbitals, which aren't counted, often outweigh it.", "The isomer shift is against Ir metal, from the density at the nucleus by a straight line that is fitted to the measured shifts of 7 sites. So few sites make the known error itself unsure, and five of them are complex ions, which we calculated in salts of our own choice."]}, "run_times": {"this_property": ["r²SCAN single point with electric field gradients (6 atoms, 4,200 k-points): 55 s on 4 vCPUs (Intel Xeon).", "r²SCAN single point with electric field gradients on a coarser k-mesh as a check (6 atoms, 1,944 k-points): 59 s on 4 vCPUs (Intel Xeon).", "r²SCAN single point (6 atoms, 864 k-points): 15 s on 4 vCPUs (AMD EPYC).", "Together these used 8.6 vCPU-minutes."]}}